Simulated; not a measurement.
{"formula": "Zr6Cu7Zn16", "space_group": "Fm-3m", "property": "pair of antisites", "of": {"defect": "Cu and Zn on each other's sites", "charge": 0}, "method": {"name": "r²SCAN supercell, relaxed in a fixed cell", "program": "dft", "known_error": "It wasn't checked against measurement; in our tests larger cells changed it by up to 0.52 eV, and may change it by more where the two atoms aren't neighbours or leave their sites."}, "notes": ["Two nearby atoms of unlike elements, from among Cu, Zn and Zr, were exchanged in a supercell of 58 atoms that repeats every 8.5 Å, and all atoms were relaxed in the fixed cell.", "An element's sites are numbered in the order in which the structure lists them."], "structure": {"cell": {"a": 11.995}, "sites": [["Zr", "24e", 0.3033, 0, 0], ["Cu", "4a", 0, 0, 0], ["Cu", "24d", 0, 0.25, 0.25], ["Zn", "32f", 0.12, 0.12, 0.12], ["Zn", "32f", 0.3319, 0.3319, 0.3319]], "relaxed_in": "r²SCAN", "starting_structure": "a calculated one from the Materials Project"}, "values": {"energy_to_exchange_two_nearby_atoms_eV": 0.11}, "ground_state": {"method": "r²SCAN", "program": "dft", "energy_above_hull_meV_per_atom": 0, "magnetic_order": "none"}, "notes_on_the_results": {"notes": ["The cheapest pair is Cu2–Zn1 (2.63 Å), whose exchange takes 0.11 eV.", "The mean distance to the atoms that were nearest to each site goes from 2.54 to 2.57 Å with Zn on Cu2's site (1 Cu and 7 Zn, which end at 2.47 to 2.70 Å) and from 2.63 to 2.62 Å with Cu on Zn1's site (3 Cu and 4 Zn, which end at 2.48 to 2.66 Å).", "A learned potential (PET-OMat) gave DFT its first guesses, and found no other low minimum by pushing the atoms around this pair, leaving aside any in which it goes back. Also relaxed: Cu2–Zn2 (2.45 Å), 0.07 eV higher; Cu1–Zn1 (2.49 Å), 0.18 eV higher; Cu1–Zn2 (4.90 Å), 0.38 eV higher. Part of that comparison is only on the relaxation's coarser k-points. Further pairs were relaxed only with that potential, which puts Zn1–Zr (3.00 Å), Zn2–Zr (2.87 Å), Cu1–Zr (3.64 Å) and Cu2–Zr (3.07 Å) higher, though it can misrank them."]}, "run_times": {"this_property": ["The learned potential PET-OMat, relaxations of a supercell with an antisite pair (58 atoms, 8 defect positions): 37 s on 16 vCPUs (AMD EPYC).", "r²SCAN relaxation in a fixed cell, 5 runs (58 atoms, 25 k-points, 4 steps): 67 s to 2.0 min each on 16 vCPUs (Intel Xeon), summing to 7.6 min.", "r²SCAN single point, 12 runs: from 62 s (29 atoms, 400 k-points) to 8.8 min (58 atoms, 200 k-points) on 16 vCPUs, summing to 37 min.", "r²SCAN single point (29 atoms, 50 k-points): 26 s on 4 vCPUs (Intel Xeon).", "Together these used 12 vCPU-hours.", "Its runs, timed or not, include those on the perfect crystal."]}}